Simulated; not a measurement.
{"formula": "YMg3Cu", "space_group": "I4mm", "property": "orbital make-up of the electronic states", "method": {"name": "r²SCAN, with Löwdin's projections of the states", "program": "our DFT code", "known_error": "In our tests on 61 crystals, our DFT code and VASP agreed within 0.05 eV on a centre and 1 point on a share nine times in ten, but another choice of orbitals often changes a share by 10 to 60% of itself, and typically moves a centre by 0.1 eV, or by 0.3 for an early metal's d and 0.7 for a metal's p."}, "notes": ["Our DFT code projects the states on free atoms' orbitals, made orthogonal by Löwdin's method, and our own script averages over energy, so counts and shares are approximate.", "A shell's centre is the mean energy of the middle 80% of its filled states, over all its element's atoms, and its marks are the means around their 10% and 90% points. Its count includes its share of the bonds, so a formally empty shell has one too.", "Energies are from the Fermi level, and states are counted down to −12 eV, or −17 for Y 4d. A shell may have gaps between its marks, so its centre is a mean and needn't be a level. Weight in a distant band can pull a mark far out, and the centre too.", "Densities of states are of both spins, and are converged to about 5%, except beside narrow peaks and in dips. Those at the Fermi level are averaged over about 0.1 eV, so beside a steep edge they take in its tail.", "The d shell of Y is wide enough to take in part of the neighbours' states, so its weight in the filled states and at the Fermi level can be too high."], "caution": "Some of these results are doubtful; see the notes after them.", "structure": {"cell": {"a": 4.13, "c": 13.248}, "sites": [["Y", "2a", 0, 0, 0], ["Mg", "2a", 0, 0, 0.3752], ["Mg", "4b", 0, 0.5, 0.2065], ["Cu", "2a", 0, 0, 0.5709]], "relaxed_in": "r²SCAN", "starting_structure": "a calculated one from the Alexandria database"}, "values": {"filled_shells": {"Y 4d": {"electrons_per_atom": 2.4, "centre_eV": -1.49, "lower_mark_eV": -3.8, "upper_mark_eV": -0.2}, "Cu 3d": {"electrons_per_atom": 9.8, "centre_eV": -3.17, "lower_mark_eV": -3.4, "upper_mark_eV": -2.8}}, "states_at_the_fermi_level_per_eV_per_atom": 0.61, "mean_states_per_eV_per_atom_in_ranges_from_the_fermi_level": {"−1.5 to 0 eV": 0.53, "−0.3 to 0 eV": 0.65, "0 to 0.3 eV": 0.56, "0 to 1.5 eV": 0.49}, "shares_at_the_fermi_level_percent": {"Y 4d": 47, "Cu 3d": 3, "the rest": 50}, "states_at_the_fermi_level_per_eV_per_atom_of_its_element": {"Y 4d": 1.44, "Cu 3d": 0.096}}, "ground_state": {"method": "r²SCAN", "program": "our DFT code", "energy_above_hull_meV_per_atom": 101, "magnetic_order": "none"}, "notes_on_the_results": {"notes": ["Within 1.5 eV of the Fermi level the density of states, per eV and atom and averaged over about 0.1 eV, is highest (0.67) at −0.45 eV. It stays above half of that from −2.33 to +1.28 eV, which reaches beyond those 1.5 eV. Within 1.5 eV of the Fermi level it is lowest (0.31) at +1.35 eV.", "The rest of the states lies in shells that aren't named, such as most elements' outer s, or in no orbital, as between the atoms. At the Fermi level it is so large that the named shells are a poor description. Most metals' empty p shells aren't projected on, so their neighbours' counts and shares take in part of that weight.", "The remaining notes are on the crystal's structure and ground state.", "Another structure of this formula, one from Alexandria in space group Cmmm, lies 79 meV per atom below the crystal."]}, "run_times": {"this_property": ["Our DFT code, r²SCAN single point with density of states (5 atoms, 9×9×9 k-mesh, 17×17×17 k-mesh for the density of states): 23 s on 16 vCPUs (Intel Xeon)."]}}